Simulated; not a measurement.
{"formula": "NaSrCrH6", "space_group": "F-43m", "property": "magnetic ordering temperature, exchange couplings and magnons", "method": {"name": "r²SCAN fit to collinear orders' energies, with a classical Monte Carlo", "program": "The DFT code and UppASD 6.0.2", "known_error": "On insulators in our tests, it came within a quarter of the measured ordering temperature for 8 of 17, and was mostly too high."}, "notes": ["The couplings are from the energies of collinear orders, with the relaxed crystal held. 12 runs were made, in cells of up to 36 atoms. The k-meshes have 25 to 75 points.", "The magnons are from linear spin-wave theory without anisotropy.", "The Curie–Weiss temperature is much rougher than an ordering temperature, and can have the wrong sign where couplings compete.", "A coupling's neighbours are the number of such pairs that an atom of its first site has, on average.", "With the same couplings, quantum spins S would have mean-field and Curie–Weiss temperatures (S + 1)/S times as large as these classical ones.", "For Cr, Mn, Fe and Ni, r²SCAN's couplings are about 1.2 to 2.2 times too strong (judging by Alaei et al., arXiv:2504.15764). Classical spins order too low, which partly hides that in the temperature.", "The remaining notes are on the crystal's structure and ground state.", "r²SCAN can choose the wrong magnetic order, or give one to a crystal that really has none."], "caution": "Some of these results are doubtful; see the notes after them.", "structure": {"cell": {"a": 7.493}, "sites": [["Na", "4a", 0, 0, 0], ["Sr", "4b", 0.5, 0.5, 0.5], ["Cr", "4c", 0.25, 0.25, 0.25], ["H", "24g", 0.0214, 0.25, 0.25]], "relaxed_in": "r²SCAN", "starting_structure": "a calculated one, made by putting other elements into a structure from the Materials Project or the Crystallography Open Database and relaxing it with the learned potential PET-OMat"}, "values": {"neel_temperature_K": null, "mean_field_temperature_K": 8.7, "curie_weiss_temperature_K": -26, "model_keeps_the_order": true, "magnon_bandwidth_meV": 3.0, "fastest_magnon_speed_km_per_s": 1.7, "slowest_magnon_speed_km_per_s": 0.08, "mean_spins_with_what_they_induce_μB": {"Cr": 3.0}, "chief_couplings": [{"pair": "Cr–Cr", "distance_Å": 5.3, "neighbours": 12, "spins": "67% opposed", "J_meV": -0.56}, {"pair": "Cr–Cr", "distance_Å": 7.49, "neighbours": 6, "spins": "parallel", "J_meV": 0.0}]}, "ground_state": {"method": "r²SCAN", "program": "dft", "energy_above_hull_meV_per_atom": 0, "magnetic_order": "antiferromagnetic"}, "notes_on_the_results": {"notes": ["They are fitted to E = −Σ J e·e over pairs of unit vectors, so a positive J favours parallel spins. There are 3 couplings, out to 9.2 Å, which take in those of longer bonds. Of the couplings, 1 is too small to tell from none, and taken as none. The fit misses the energies by 0.00 meV per spin, where those energies span 4.5 meV per spin.", "All of one atom's couplings add up to: Cr +2.25 meV. In such a sum each counts as positive where it favours this order. In the model, parallel spins lie 4.5 meV per spin above this order, with the structure held.", "In the model this order is stable against every small turn, so no spiral, canting or other order lies lower.", "In a classical Monte Carlo (UppASD) it orders at 2.9 K, against 8.7 K in mean field. In two directions or three the order has next to no stiffness against a slow twist, since its couplings are weak there, or cancel. The Monte Carlo's figure then rests on what little holds the order together, and on the shape of the sample that was simulated, so it isn't given as a value. Whether and where the real crystal orders would also depend on quantum fluctuations and on the anisotropy, which is left out.", "The remaining notes are on the crystal's structure and ground state.", "Without a U, the gap in r²SCAN of a compound with moments on an open d shell can be several times too narrow."]}, "run_times": {"this_property": ["r²SCAN single point, 10 runs (spin-polarised): from 14 s (18 atoms, 49 k-points) to 61 s (36 atoms, 32 k-points) on 4 vCPUs (Intel Xeon), summing to 4.3 min.", "r²SCAN single point, 2 runs (36 atoms, 45 k-points, spin-polarised): 20 to 22 s each on 16 vCPUs (Intel Xeon).", "UppASD, classical Heisenberg Monte Carlo temperature scan with the model's ground state and spin waves (2 spins and 18 couplings per cell, supercells of some thousands of spins): 24 s on 16 vCPUs (AMD EPYC).", "Together these used 35 vCPU-minutes."]}}